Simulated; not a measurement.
{"material": "amorphous SiO₂/largely crystalline HfO₂ with an oxide layer of 50% Gd and 50% Ti", "family": "dipole layers between amorphous silica and largely crystalline hafnia", "design": {"dopant": "Gd", "codopant": "Ti", "share": 50}, "added_cations_1e14_per_cm2": {"Gd": 3.63, "Ti": 3.63}, "method": "Learned potentials made this structure. NEP89 quenched the two films, and PET-MAD relaxed them, and then, with every mass set to 25 u, melted the middle of the stack at 5000 K, held it at 3200 K for 4.5 ps, cooled it to 1400 K in 9 ps and then to 100 K, and relaxed it. r²SCAN in VASP at 420 eV (PAW, Γ point, dipole correction) then relaxed it for up to 12 steps, towards 0.12 eV/Å. Atoms tagged 0 stayed where the potentials put them, and those tagged 2 moved as one body. A threshold shift is the vacuum step of a blank, which is the same stack with a layer of HfO₂, less this stack's. The learned potential is poor for open 4f shells, so it melted Y in place of Gd, and only the DFT relaxation tells the two apart. There Gd is trivalent, with its 4f electrons held in the core, so their levels are left out of the gap. Our DFT code has no PAW file of Eu, Gd or Yb with 4f in the core, so VASP calculated these cells. The undoped ones are our DFT code's.", "check_against_measurements": "This method missed its check: for six elements, differences between mean shifts were 0.32 V off, where 0.25 was allowed and predicting no change gives 0.44. That supports a large change's direction, and not its size. The other quantities are unchecked. Measured with Gd alone, in other stacks: about −0.35 V from a cap of unknown dose, though +0.11 V without the gate's silicon overlayer (Caraveo-Frescas et al., Applied Physics Letters, 2012). Measured with Ti alone, in other stacks: about +0.25 V for 1 nm of its oxide (Maeng et al., Applied Physics Letters 96, 082905, 2010).", "limits": "There is no silicon channel, gate metal or fixed charge, and the layer was put at the interface by hand. The potentials have no explicit long-range electrostatics. PET-MAD's energies favour large dipoles more than r²SCAN's do, so it probably exaggerates differences between layers. The slab's free faces can set its gap. The melt's height is fixed by an assumed volume for each oxide, which the added thickness mostly repeats.", "note": "This is one small glass. Its step scatters from glass to glass by 0.6 to 1.2 V, depending on the layer, so only the mean of many is a prediction. A state's shares are of its weight inside VASP's PAW spheres, and another division would give other shares.", "zero_of_the_shifts": "The blank only adds HfO₂ to HfO₂, which should shift nothing, yet its vacuum step lies 0.26 ± 0.05 V from that of the stack with no layer, for an unknown cause. So the zero of these shifts is unsure by about that much, and those from the blank were mostly more negative than the measured ones.", "threshold_shift_of_all_cells_V": {"mean": -0.309, "standard_error": 0.072, "cells": 126, "mean_from_the_stack_with_no_layer": -0.04}, "r2SCAN": {"vacuum_step_hafnia_less_silica_eV": -0.696, "slab_gap_eV": 2.677, "highest_filled_state_shares": {"O": 0.93, "Si": 0.0, "Hf": 0.07, "Gd": 0.0, "Ti": 0.0}, "lowest_empty_state_shares": {"O": 0.12, "Si": 0.0, "Hf": 0.03, "Gd": 0.01, "Ti": 0.84}, "threshold_shift_V": -0.949, "largest_force_left_eV_per_angstrom": 0.096, "dopants": {"Gd": {"effective_coordination_number": 5.22, "oxygen_bond_angstrom": 2.29, "share_of_its_oxygens_on_Si": 0.26, "share_of_its_oxygens_on_Hf": 0.63}, "Ti": {"effective_coordination_number": 4.33, "oxygen_bond_angstrom": 1.886, "share_of_its_oxygens_on_Si": 0.06, "share_of_its_oxygens_on_Hf": 0.71}}, "Si_O_Si_bridges": 45, "oxygens_on_one_Si": 6, "O_O_bonds": 0}, "structure_from_the_learned_potentials": {"cell_angstrom": [10.5, 10.5, 29.0], "elements": "O O O O O O Si Si Si O O O Si O Si Si Si Si O O O O O Si O O O Si O O Si O O O Si O O O Si O O Si O O O O O Si Si O Si O O O O O Si O O Si O Si O Si Si Si O O Si O O O O Hf Hf O Hf Hf O O Hf O O O Hf O O O O O O O Hf O Hf O O O O O Hf Hf O O O Hf Hf Hf O Hf O Hf O O O Hf O Hf O O O O O Hf O O O O O Hf O O Hf O Hf O O O Hf O O Hf Hf O Gd O Gd O O Ti O Ti O O O O O O Gd Ti O O O Ti O Gd", "tags": "1100110000001101000110000111010110110110110000010000101110000101010101111222211212222121212221212122212221121111211212122121111222121111111122121111111111111111111111", "positions_angstrom": [[3.78, 4.476, 13.156], [3.745, 5.026, 10.603], [2.245, 6.961, 5.889], [9.739, 0.756, 5.102], [10.143, 1.437, 10.219], [6.111, 10.322, 10.493], [4.377, 3.445, 6.67], [8.325, 4.834, 6.45], [2.793, 5.748, 6.817], [3.972, 4.904, 6.038], [1.731, 2.239, 8.74], [9.006, 8.667, 5.43], [3.415, 1.099, 11.039], [4.696, 8.32, 13.032], [6.05, 4.673, 8.678], [7.283, 0.422, 11.453], [5.438, 9.182, 6.506], [8.047, 7.608, 6.227], [8.058, 1.578, 6.873], [1.956, 1.732, 11.203], [3.85, 7.749, 10.502], [2.16, 9.079, 7.639], [0.265, 2.458, 6.679], [9.608, 6.411, 8.461], [4.755, 3.789, 8.23], [7.131, 3.933, 9.603], [1.693, 5.983, 14.255], [10.163, 10.431, 10.9], [3.973, 8.956, 5.831], [0.153, 6.11, 12.218], [6.451, 1.424, 6.751], [7.541, 2.0, 11.228], [6.029, 4.163, 11.864], [10.213, 9.863, 7.309], [9.988, 5.068, 11.173], [0.53, 3.938, 10.583], [1.187, 9.284, 5.232], [5.621, 6.111, 9.278], [4.418, 4.025, 11.766], [9.506, 5.06, 7.563], [9.448, 6.028, 9.994], [1.038, 7.035, 13.225], [5.422, 9.258, 8.15], [1.712, 4.614, 7.289], [3.032, 2.526, 6.556], [6.487, 8.022, 6.1], [5.645, 2.652, 6.038], [4.053, 6.358, 9.63], [9.346, 2.083, 6.013], [3.34, 6.514, 8.13], [2.411, 8.58, 6.104], [6.914, 4.845, 7.297], [4.322, 2.357, 11.557], [8.411, 7.38, 7.836], [0.459, 9.474, 9.802], [8.586, 10.056, 11.033], [0.919, 2.407, 10.156], [0.404, 7.352, 8.233], [8.251, 6.157, 5.514], [1.647, 2.975, 7.311], [6.047, 0.08, 5.947], [3.537, 8.517, 11.91], [5.942, 1.275, 8.284], [7.36, 3.582, 11.156], [10.173, 9.781, 5.688], [5.32, 0.053, 9.119], [8.738, 3.546, 5.529], [3.823, 0.516, 9.591], [0.667, 8.96, 8.253], [8.685, 4.305, 11.773], [2.123, 7.948, 12.423], [3.532, 10.231, 12.018], [4.214, 8.79, 17.758], [2.104, 4.212, 22.366], [9.101, 4.206, 22.372], [0.352, 0.07, 22.074], [0.358, 6.795, 23.467], [7.473, 8.409, 19.804], [5.85, 9.575, 20.136], [7.355, 5.321, 22.087], [7.86, 8.839, 16.247], [7.355, 0.072, 22.081], [5.607, 5.652, 23.898], [0.337, 2.792, 21.883], [3.854, 1.542, 23.467], [2.005, 5.178, 16.561], [2.102, 0.402, 23.884], [3.811, 5.831, 18.619], [5.601, 2.84, 23.851], [9.206, 9.287, 20.227], [2.112, 8.095, 23.83], [3.871, 8.044, 21.878], [0.349, 1.544, 23.466], [4.095, 6.937, 15.409], [3.862, 6.797, 23.466], [0.939, 0.72, 19.123], [9.108, 8.092, 23.844], [8.823, 5.123, 15.481], [2.108, 5.655, 23.89], [2.096, 2.842, 23.833], [5.608, 9.457, 22.362], [0.358, 7.857, 19.796], [9.104, 0.397, 23.892], [3.857, 0.072, 22.072], [5.612, 8.094, 23.842], [7.447, 3.121, 19.636], [5.393, 10.376, 18.272], [5.607, 4.206, 22.374], [1.017, 8.295, 17.817], [4.03, 2.555, 19.793], [0.866, 3.05, 17.854], [3.319, 4.966, 15.025], [5.599, 0.397, 23.889], [8.9, 2.046, 18.628], [1.283, 6.166, 19.73], [7.352, 1.543, 23.474], [5.188, 0.77, 16.243], [9.103, 9.456, 22.364], [3.372, 2.857, 15.438], [9.11, 5.65, 23.896], [3.862, 2.793, 21.885], [9.002, 7.465, 17.092], [3.859, 5.319, 22.082], [2.188, 9.867, 18.39], [7.002, 3.148, 15.716], [5.909, 1.952, 18.534], [10.093, 5.212, 17.767], [9.095, 2.84, 23.849], [7.35, 2.79, 21.888], [2.106, 9.461, 22.358], [8.959, 6.792, 19.775], [0.354, 5.318, 22.081], [4.951, 6.85, 17.498], [1.953, 9.074, 20.207], [0.173, 2.39, 19.692], [9.169, 3.893, 20.308], [7.515, 4.397, 18.068], [6.406, 5.836, 13.82], [2.084, 4.866, 18.553], [5.571, 3.801, 20.261], [0.352, 8.043, 21.881], [7.36, 6.797, 23.473], [5.202, 2.758, 16.682], [7.361, 8.041, 21.883], [0.343, 10.354, 14.5], [6.277, 8.974, 14.972], [0.362, 6.639, 16.158], [3.719, 0.649, 19.143], [9.046, 10.118, 15.488], [8.519, 5.997, 18.231], [2.126, 3.472, 20.142], [7.042, 5.036, 15.358], [0.262, 10.399, 12.389], [0.261, 8.028, 14.278], [2.027, 0.366, 16.423], [5.086, 4.8, 16.226], [6.762, 0.303, 12.96], [0.417, 2.191, 15.373], [9.268, 3.228, 16.71], [1.863, 2.177, 16.432], [6.615, 6.961, 18.658], [3.548, 3.168, 17.954], [7.258, 9.587, 17.956], [5.577, 7.315, 14.429], [6.657, 6.842, 16.085], [5.112, 0.018, 14.088]]}, "structure_after_r2SCAN": {"cell_angstrom": [10.5, 10.5, 29.0], "elements": "O O O O O O Si Si Si O O O Si O Si Si Si Si O O O O O Si O O O Si O O Si O O O Si O O O Si O O Si O O O O O Si Si O Si O O O O O Si O O Si O Si O Si Si Si O O Si O O O O Hf Hf O Hf Hf O O Hf O O O Hf O O O O O O O Hf O Hf O O O O O Hf Hf O O O Hf Hf Hf O Hf O Hf O O O Hf O Hf O O O O O Hf O O O O O Hf O O Hf O Hf O O O Hf O O Hf Hf O Gd O Gd O O Ti O Ti O O O O O O Gd Ti O O O Ti O Gd", "tags": "1100110000001101000110000111010110110110110000010000101110000101010101111222211212222121212221212122212221121111211212122121111222121111111122121111111111111111111111", "positions_angstrom": [[3.656, 4.068, 13.042], [3.655, 4.894, 10.544], [2.245, 6.961, 5.889], [9.739, 0.756, 5.102], [10.101, 1.349, 10.174], [6.016, 10.304, 10.508], [4.377, 3.445, 6.67], [8.325, 4.834, 6.45], [2.793, 5.748, 6.817], [3.972, 4.904, 6.038], [1.731, 2.239, 8.74], [9.006, 8.667, 5.43], [3.342, 0.895, 10.99], [4.562, 8.036, 13.08], [6.05, 4.673, 8.678], [7.273, 0.31, 11.409], [5.438, 9.182, 6.506], [8.047, 7.608, 6.227], [8.058, 1.578, 6.873], [1.892, 1.55, 11.18], [3.718, 7.601, 10.536], [2.16, 9.079, 7.639], [0.265, 2.458, 6.679], [9.608, 6.411, 8.461], [4.755, 3.789, 8.23], [7.156, 3.862, 9.524], [1.751, 5.642, 14.225], [10.106, 10.339, 10.854], [3.973, 8.956, 5.831], [0.145, 5.881, 12.23], [6.451, 1.424, 6.751], [7.512, 1.894, 11.212], [5.926, 4.008, 11.691], [10.213, 9.863, 7.309], [9.941, 4.944, 11.133], [0.481, 3.819, 10.56], [1.187, 9.284, 5.232], [5.59, 6.066, 9.345], [4.328, 3.801, 11.626], [9.506, 5.06, 7.563], [9.475, 5.988, 9.989], [1.028, 6.732, 13.274], [5.422, 9.258, 8.15], [1.712, 4.614, 7.289], [3.032, 2.526, 6.556], [6.487, 8.022, 6.1], [5.645, 2.652, 6.038], [3.996, 6.259, 9.636], [9.346, 2.083, 6.013], [3.34, 6.514, 8.13], [2.411, 8.58, 6.104], [6.914, 4.845, 7.297], [4.287, 2.165, 11.356], [8.411, 7.38, 7.836], [0.489, 9.433, 9.797], [8.527, 9.951, 10.851], [0.89, 2.301, 10.141], [0.404, 7.352, 8.233], [8.251, 6.157, 5.514], [1.647, 2.975, 7.311], [6.047, 0.08, 5.947], [3.426, 8.331, 11.956], [5.942, 1.275, 8.284], [7.314, 3.465, 11.074], [10.173, 9.781, 5.688], [5.284, 0.046, 9.104], [8.738, 3.546, 5.529], [3.738, 0.359, 9.519], [0.667, 8.96, 8.253], [8.61, 4.218, 11.706], [2.006, 7.804, 12.519], [3.472, 10.031, 11.984], [4.134, 8.11, 17.627], [2.053, 3.281, 22.211], [9.05, 3.275, 22.217], [0.301, -0.86, 21.919], [0.306, 5.865, 23.312], [7.379, 7.553, 19.662], [5.774, 8.719, 20.008], [7.304, 4.39, 21.932], [7.916, 8.286, 16.118], [7.304, -0.859, 21.926], [5.556, 4.721, 23.743], [0.286, 1.862, 21.728], [3.802, 0.612, 23.312], [1.875, 4.204, 16.331], [2.051, -0.528, 23.729], [3.586, 5.152, 18.366], [5.55, 1.909, 23.696], [9.129, 8.408, 20.086], [2.061, 7.165, 23.675], [3.82, 7.114, 21.723], [0.298, 0.613, 23.311], [4.027, 6.348, 15.362], [3.811, 5.867, 23.311], [0.81, -0.111, 19.032], [9.057, 7.162, 23.689], [8.614, 4.422, 15.351], [2.057, 4.725, 23.735], [2.045, 1.911, 23.678], [5.557, 8.526, 22.207], [0.276, 7.086, 19.651], [9.053, -0.533, 23.737], [3.806, -0.859, 21.917], [5.561, 7.163, 23.687], [7.378, 2.349, 19.488], [5.34, 9.635, 18.201], [5.556, 3.276, 22.22], [0.956, 7.596, 17.683], [3.958, 1.782, 19.665], [0.775, 2.256, 17.769], [3.296, 4.395, 14.938], [5.548, -0.534, 23.734], [8.795, 1.245, 18.488], [1.063, 5.342, 19.458], [7.3, 0.613, 23.319], [5.181, 0.089, 16.226], [9.052, 8.526, 22.21], [3.501, 2.194, 15.255], [9.059, 4.719, 23.741], [3.81, 1.862, 21.73], [8.932, 6.774, 16.873], [3.808, 4.389, 21.927], [2.129, 9.144, 18.29], [6.798, 2.469, 15.456], [5.826, 1.19, 18.463], [9.964, 4.412, 17.499], [9.044, 1.91, 23.694], [7.298, 1.86, 21.734], [2.055, 8.531, 22.203], [8.888, 5.989, 19.485], [0.303, 4.387, 21.926], [4.854, 6.181, 17.398], [1.912, 8.241, 20.051], [0.063, 1.568, 19.551], [9.109, 3.059, 20.16], [7.404, 3.576, 17.882], [6.24, 5.332, 13.719], [1.966, 4.042, 18.394], [5.504, 3.006, 20.127], [0.3, 7.112, 21.726], [7.309, 5.867, 23.318], [5.164, 2.087, 16.598], [7.31, 7.111, 21.728], [0.306, 9.937, 14.483], [6.438, 8.445, 14.758], [0.389, 6.028, 16.123], [3.643, -0.109, 19.05], [9.024, 9.772, 15.622], [8.396, 5.233, 17.94], [2.082, 2.716, 20.014], [6.857, 4.396, 15.214], [0.132, 10.225, 12.359], [0.153, 7.594, 14.353], [1.993, -0.18, 16.366], [5.004, 4.182, 16.177], [6.887, 0.093, 12.943], [0.464, 1.668, 15.197], [9.167, 2.429, 16.507], [1.911, 1.641, 16.297], [6.488, 6.127, 18.556], [3.451, 2.404, 17.809], [7.157, 8.768, 17.844], [5.516, 6.83, 14.382], [6.545, 6.273, 15.984], [5.205, -0.388, 14.028]]}, "run_times": ["melt and quench of 2 cells with the learned potential PET-MAD, 64 runs (166 atoms): 3,699 to 5,642 s each on 4 vCPUs (AMD EPYC).", "r²SCAN relaxation in VASP, 128 runs (166 atoms): 1,316 to 18,866 s each on 16 vCPUs (AMD EPYC, Intel Xeon).", "HSE06 single point in VASP, 4 runs (166 atoms): 1,279 to 2,992 s each on 16 vCPUs (AMD EPYC, Intel Xeon)."]}